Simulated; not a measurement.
{"formula": "TiGeTe6", "space_group": "C2/m", "property": "infrared spectrum", "method": {"name": "r²SCAN+rVV10, from the harmonic vibrations at Γ and the Born charges, with the response to a field in r²SCAN", "program": "dft", "known_error": "In our tests of r²SCAN on 200 measured infrared and Raman lines of 41 crystals, half of the frequencies were within 1.6% and nine in ten within 7%, soft ones worst, but no intensity was compared with a measurement."}, "notes": ["By symmetry, the optical modes are 16Ag + 8Bg, seen in Raman spectra alone; and 7Au + 14Bu, seen in infrared spectra alone.", "Only a few kinds of bond are examined in naming a mode's motion, so it may also stretch others.", "The lines are at their harmonic, transverse frequencies. Stability away from Γ wasn't calculated. Intensities are areas, averaged over directions and for a mole of the formula as it's written. A relative one has the largest as 100, and is null where symmetry forbids the line. Brackets give the direction of the field that is absorbed. Only the main shares of the kinetic energy are given.", "The values leave out spin–orbit coupling."], "caution": "Some of these results are doubtful; see the notes after them.", "structure": {"cell": {"a": 14.289, "b": 3.916, "c": 17.631, "beta": 104.96}, "sites": [["Ti", "4i", 0.2357, 0, 0.2598], ["Ge", "4i", 0.2203, 0, 0.4066], ["Te", "4i", 0.0893, 0, 0.1163], ["Te", "4i", 0.1281, 0, 0.6545], ["Te", "4i", 0.1831, 0, 0.8202], ["Te", "4i", 0.3456, 0, 0.9812], ["Te", "4i", 0.3746, 0, 0.5361], ["Te", "4i", 0.4149, 0, 0.7459]], "relaxed_in": "r²SCAN+rVV10", "starting_structure": "a calculated one from the Materials Project"}, "values": {"infrared_active_lines": 21, "strongest_line_cm-1": 64, "its_intensity_km_per_mol": 436, "total_intensity_km_per_mol": 2339, "highest_polar_longitudinal_frequency_cm-1": 292, "lines": [{"frequency_cm-1": 22, "symmetry": "Bu (⊥ b)", "relative_intensity": 0, "raman_active": false, "kinetic_energy": "Te 90%"}, {"frequency_cm-1": 29, "symmetry": "Ag", "relative_intensity": null, "raman_active": true, "kinetic_energy": "Te 95%"}, {"frequency_cm-1": 31, "symmetry": "Bg", "relative_intensity": null, "raman_active": true, "kinetic_energy": "Te 93%"}, {"frequency_cm-1": 38, "symmetry": "Au (∥ b)", "relative_intensity": 8, "raman_active": false, "kinetic_energy": "Te 83%, Ge 17%"}, {"frequency_cm-1": 43, "symmetry": "Ag", "relative_intensity": null, "raman_active": true, "kinetic_energy": "Te 91%"}, {"frequency_cm-1": 45, "symmetry": "Ag", "relative_intensity": null, "raman_active": true, "kinetic_energy": "Te 93%"}, {"frequency_cm-1": 56, "symmetry": "Bg", "relative_intensity": null, "raman_active": true, "kinetic_energy": "Te 89%"}, {"frequency_cm-1": 64, "symmetry": "Bu (⊥ b)", "relative_intensity": 12, "raman_active": false, "kinetic_energy": "Te 86%"}, {"frequency_cm-1": 64, "symmetry": "Au (∥ b)", "relative_intensity": 100, "raman_active": false, "kinetic_energy": "Te 87%"}, {"frequency_cm-1": 73, "symmetry": "Bu (⊥ b)", "relative_intensity": 19, "raman_active": false, "kinetic_energy": "Te 90%"}, {"frequency_cm-1": 74, "symmetry": "Ag", "relative_intensity": null, "raman_active": true, "kinetic_energy": "Te 74%, Ge 25%"}, {"frequency_cm-1": 75, "symmetry": "Bg", "relative_intensity": null, "raman_active": true, "kinetic_energy": "Te 78%, Ge 20%"}, {"frequency_cm-1": 78, "symmetry": "Au (∥ b)", "relative_intensity": 99, "raman_active": false, "kinetic_energy": "Te 99%"}, {"frequency_cm-1": 82, "symmetry": "Ag", "relative_intensity": null, "raman_active": true, "kinetic_energy": "Te 97%"}, {"frequency_cm-1": 84, "symmetry": "Bu (⊥ b)", "relative_intensity": 7, "raman_active": false, "kinetic_energy": "Te 93%"}, {"frequency_cm-1": 85, "symmetry": "Au (∥ b)", "relative_intensity": 4, "raman_active": false, "kinetic_energy": "Te 99%"}, {"frequency_cm-1": 87, "symmetry": "Bg", "relative_intensity": null, "raman_active": true, "kinetic_energy": "Te 92%"}, {"frequency_cm-1": 89, "symmetry": "Bg", "relative_intensity": null, "raman_active": true, "kinetic_energy": "Te 100%"}, {"frequency_cm-1": 96, "symmetry": "Bu (⊥ b)", "relative_intensity": 14, "raman_active": false, "kinetic_energy": "Te 98%"}, {"frequency_cm-1": 98, "symmetry": "Ag", "relative_intensity": null, "raman_active": true, "kinetic_energy": "Te 97%"}, {"frequency_cm-1": 102, "symmetry": "Bu (⊥ b)", "relative_intensity": 20, "raman_active": false, "kinetic_energy": "Te 97%"}, {"frequency_cm-1": 102, "symmetry": "Ag", "relative_intensity": null, "raman_active": true, "kinetic_energy": "Te 97%"}, {"frequency_cm-1": 105, "symmetry": "Au (∥ b)", "relative_intensity": 26, "raman_active": false, "kinetic_energy": "Te 100%"}, {"frequency_cm-1": 108, "symmetry": "Bg", "relative_intensity": null, "raman_active": true, "kinetic_energy": "Te 100%"}, {"frequency_cm-1": 109, "symmetry": "Bu (⊥ b)", "relative_intensity": 3, "raman_active": false, "kinetic_energy": "Te 100%"}, {"frequency_cm-1": 112, "symmetry": "Ag", "relative_intensity": null, "raman_active": true, "kinetic_energy": "Te 98%"}, {"frequency_cm-1": 116, "symmetry": "Ag", "relative_intensity": null, "raman_active": true, "kinetic_energy": "Te 93%"}, {"frequency_cm-1": 117, "symmetry": "Bu (⊥ b)", "relative_intensity": 1, "raman_active": false, "kinetic_energy": "Te 98%"}, {"frequency_cm-1": 122, "symmetry": "Ag", "relative_intensity": null, "raman_active": true, "kinetic_energy": "Te 89%"}, {"frequency_cm-1": 149, "symmetry": "Bu (⊥ b)", "relative_intensity": 4, "raman_active": false, "kinetic_energy": "Te 95%"}, {"frequency_cm-1": 151, "symmetry": "Bg", "relative_intensity": null, "raman_active": true, "kinetic_energy": "Ge 63%, Te 37%", "motion": "stretches Ge–Te"}, {"frequency_cm-1": 151, "symmetry": "Au (∥ b)", "relative_intensity": 53, "raman_active": false, "kinetic_energy": "Ge 64%, Te 36%", "motion": "stretches Ge–Te"}, {"frequency_cm-1": 151, "symmetry": "Ag", "relative_intensity": null, "raman_active": true, "kinetic_energy": "Te 94%"}, {"frequency_cm-1": 161, "symmetry": "Ag", "relative_intensity": null, "raman_active": true, "kinetic_energy": "Ge 61%, Te 38%", "motion": "stretches Ge–Te"}, {"frequency_cm-1": 167, "symmetry": "Bu (⊥ b)", "relative_intensity": 90, "raman_active": false, "kinetic_energy": "Te 77%, Ge 21%"}, {"frequency_cm-1": 175, "symmetry": "Ag", "relative_intensity": null, "raman_active": true, "kinetic_energy": "Te 97%"}, {"frequency_cm-1": 184, "symmetry": "Bu (⊥ b)", "relative_intensity": 0, "raman_active": false, "kinetic_energy": "Te 50%, Ge 47%", "motion": "stretches Ge–Te"}, {"frequency_cm-1": 205, "symmetry": "Bu (⊥ b)", "relative_intensity": 4, "raman_active": false, "kinetic_energy": "Ge 64%, Te 32%", "motion": "stretches Ge–Te"}, {"frequency_cm-1": 205, "symmetry": "Ag", "relative_intensity": null, "raman_active": true, "kinetic_energy": "Ge 63%, Te 24%", "motion": "stretches Ge–Te"}, {"frequency_cm-1": 223, "symmetry": "Au (∥ b)", "relative_intensity": 56, "raman_active": false, "kinetic_energy": "Ti 90%"}, {"frequency_cm-1": 223, "symmetry": "Bg", "relative_intensity": null, "raman_active": true, "kinetic_energy": "Ti 90%"}, {"frequency_cm-1": 266, "symmetry": "Bu (⊥ b)", "relative_intensity": 8, "raman_active": false, "kinetic_energy": "Ti 83%, Te 17%"}, {"frequency_cm-1": 270, "symmetry": "Ag", "relative_intensity": null, "raman_active": true, "kinetic_energy": "Ti 82%, Te 18%"}, {"frequency_cm-1": 292, "symmetry": "Bu (⊥ b)", "relative_intensity": 7, "raman_active": false, "kinetic_energy": "Ti 82%", "motion": "stretches Ti–Ge"}, {"frequency_cm-1": 293, "symmetry": "Ag", "relative_intensity": null, "raman_active": true, "kinetic_energy": "Ti 78%, Ge 17%", "motion": "stretches Ti–Ge"}]}, "ground_state": {"method": "r²SCAN+rVV10", "program": "dft", "energy_above_hull_meV_per_atom": 0, "magnetic_order": "none"}, "notes_on_the_results": {"notes": ["The second strongest line, at 78 cm⁻¹, is 99% as strong as the strongest, so a small error could make them change places.", "The Born charges, as means over directions and each element's atoms, are 1.01 for Ti, 2.98 for Ge and −0.66 for Te. A line's dipole needn't follow from the mean Born charges, since their principal values run from −0.75 to 2.80 for Ti, from 0.81 to 4.18 for Ge and from −6.23 to 8.89 for Te.", "The remaining notes are on the crystal's structure and ground state.", "In r²SCAN+rVV10, a gap as narrow as this crystal's is often half the real one, or less."]}, "run_times": {"this_property": ["r²SCAN+rVV10 finite-difference Γ-point phonons with their ground state (16 atoms, 90 k-points): 7.1 min on 16 vCPUs (AMD EPYC).", "r²SCAN DFPT permittivity and Born charges with their ground state (16 atoms, 90 k-points, 240-point k-mesh for the density and further k-points of its own for the field's response): 4.0 min on 16 vCPUs (AMD EPYC).", "Together these used 3.0 vCPU-hours."]}}